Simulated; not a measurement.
{"formula": "CaLaMnMoO6", "space_group": "Pc", "property": "refractive index and optical absorption", "method": {"name": "r²SCAN+U by independent particles, moved to HSE06's gap, without excitons, local fields, phonons or spin–orbit coupling", "program": "dft", "known_error": "We have no test on magnets, and in our tests on 54 other crystals with direct gaps over 1.2 eV, it missed the refractive index measured below the gap by 3% on average."}, "notes": ["In a magnet one shift for all transitions is crude, and those within an ion's own shell, which colour many such crystals, are missing. r²SCAN+U misplaces the f levels of La, so the transitions from or to them are unreliable.", "The onsets share the error of HSE06's gap. In our tests on 44 magnetic insulators of 3d metals, HSE06 missed the measured gap, mostly an edge of absorption, by 0.7 eV on average, and was usually too wide.", "The remaining notes are on the crystal's structure and ground state.", "The gap in r²SCAN+U may be too narrow, but a U on Mo or W can also open a gap in a crystal that is really a metal.", "r²SCAN+U can choose the wrong magnetic order, or give one to a crystal that really has none."], "caution": "Some of these results are doubtful; see the notes after them.", "values": {"refractive_index_at_long_wavelengths": 2.32, "electronic_permittivity": 5.39, "refractive_index_at_589_nm": 2.56, "refractive_index_at_589_nm_by_polarisation": {"nearly perpendicular to the ab plane": 2.46, "at 7° from a": 2.58, "along b": 2.64}, "birefringence_at_long_wavelengths": 0.107, "birefringence_at_589_nm": 0.173, "abbe_number": null, "onset_of_direct_absorption_at_1_per_μm_eV": 1.91, "onset_above_band_gap_eV": 0.02, "onset_of_direct_absorption_at_10_per_μm_eV": 2.37, "direct_absorption_at_589_nm_per_μm": 6.2, "efficiency_of_an_ideal_solar_cell_0.5_μm_thick_by_direct_absorption_percent": 24.5}, "structure": {"cell": {"a": 5.546, "b": 5.689, "c": 9.665, "beta": 124.23}, "sites": [["Ca", "2a", 0, 0.1949, 0], ["La", "2a", 0.4699, 0.2994, 0.4898], ["Mn", "2a", 0.2326, 0.2482, 0.7446], ["Mo", "2a", 0.732, 0.2486, 0.244], ["O", "2a", 0.0725, 0.0547, 0.2931], ["O", "2a", 0.3871, 0.4419, 0.1941], ["O", "2a", 0.5003, 0.0273, 0.6963], ["O", "2a", 0.5922, 0.2834, 0.003], ["O", "2a", 0.8852, 0.2127, 0.4884], ["O", "2a", 0.9619, 0.4703, 0.7984]], "relaxed_in": "r²SCAN+U (U = 1.7 eV on Mn and 2.7 eV on Mo)", "starting_structure": "a calculated one from the Alexandria database"}, "ground_state": {"method": "r²SCAN+U", "program": "dft", "energy_above_hull_meV_per_atom": 13, "magnetic_order": "antiferromagnetic"}, "notes_on_the_results": {"notes": ["Every transition is moved up by 0.59 eV, which makes the least direct gap 1.89 eV, as in HSE06. That is also its band gap.", "The transition across r²SCAN+U's least direct gap is weak: its Kane energy 2|p|²/m is 0.06 eV, as a mean over polarisations. No transition at that point up to 3.0 eV higher has a mean Kane energy of 1 eV.", "The polarisations' onsets lie close together: their spread, from where one reaches 1 per μm to where all do, is 0.08 eV.", "Up to 9 eV, the mean ε₂, smoothed by 0.1 eV, has peaks of 3.4 at 2.5 eV, 1.2 at 3.9 eV and 4.6 at 5.0 eV.", "Light of 589 nm lies above the direct gap, so the index there is the real part of a complex one, which we haven't tested and which can change fast with the wavelength. The mean index doesn't rise from 656 nm to 486, where it is 2.68 and 2.33, so it has no Abbe number.", "Sunlight (AM1.5G) offers 17.1 mA/cm² above the band gap of 1.89 eV, of which a film 500 nm thick on a mirror, with no reflection at its front, absorbs 16.7. With only the radiative loss of a perfect absorber with that gap, a film's efficiency would be 24.5%.", "HSE06 can hold up moments and open a false gap in a compound of a 4d or 5d metal that is really a metal, as many ruthenates and molybdates are."]}, "run_times": {"this_property": ["HSE06 single point with band energies (40 atoms, 16 k-points, bands at 4 k-points, spin-polarised): 1.8 min on 32 vCPUs (AMD EPYC).", "r²SCAN+U single point with independent-particle optics (40 atoms, 75 k-points, 392 bands, k·p interpolation between the k-points, spin-polarised): 5.5 min on 16 vCPUs (AMD EPYC).", "r²SCAN+U single point with independent-particle optics (40 atoms, 75 k-points, 1 k-point for the optics, 158 empty bands, spin-polarised): 2.4 min on 16 vCPUs (AMD EPYC).", "Together these used 3.1 vCPU-hours."]}}